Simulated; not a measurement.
{"material": "amorphous Zr₀.₆Ca₀.₄O₁.₆ on InGaP₂", "family": "amorphous insulators on silicon, germanium and other cubic channels", "design": {"channel": "InGaP2", "host": "Zr", "guest": "Ca", "share": 0.4, "nitrogen": 0}, "what": "one cell of amorphous Zr₀.₆Ca₀.₄O₁.₆", "formula": "Ca16Zr24O64", "method": "Quenched from the melt with the learned potential PET-MAD, which also gave the vibrations, and relaxed with its cell in r²SCAN (our DFT code). The gap with vibrations is from one snapshot, so its difference from the gap at rest is noisy. A gap is at Γ. It passes over one filled level for every 20 anions, and up to as many empty ones that are spread over fewer than ten atoms. The optical permittivity is from r²SCAN in VASP.", "check_against_measurements": {"summary": "This method failed its check, against internal photoemission from one group on 12 channels and photoemission from seven groups on silicon. Between channels, a change in the insulator's conduction edge over the channel's valence edge was 0.68 eV off (root mean square), where 0.5 was allowed and predicting no change gives 0.70. A change of insulator was 0.69 eV off for electrons, against 0.64, and 0.87 for holes, against 0.92. Without silica, both were about twice as far off as predicting no change. Against internal photoemission, the conduction edges of insulators other than silica lay 0.5 eV too low on silicon, on average, and 0.5 eV too high on germanium. Barriers for holes were 0.7 eV too high on average, and Al₂O₃'s and HfO₂'s on silicon 0.9 to 2.3 eV too high. Nine of the alloy channels weren't compared, SiGe among them. The channel's gap, which the barrier for electrons subtracts, is unchecked, as are the density, the permittivity and the bonds.", "properties": {}}, "caveats": ["By our own rule, a cell is partly crystallised if its cations' strongest Bragg peak is over half a perfect crystal's. Glassy ones have 0.15 to 0.4 of it, and some lie between.", "The hybrid's gaps of these glasses can miss those of real films by about 2 eV either way. Silica's is 9.9 eV against a measured 8.9 (Afanas'ev and Stesmans, 2000)."], "quench_ps": 14.1, "partly_crystallised": false, "density_g_cm3": 4.16, "optical_permittivity_zz": 3.702, "gap_ev": {"r2scan": 4.207, "hse06": 5.245, "dielectric_dependent_pbe0": 6.185, "dielectric_dependent_pbe0_with_vibrations": 6.142}, "cations": {"Ca": {"anions_around": 5.625, "median_bond_angstrom": 2.34}, "Zr": {"anions_around": 6.042, "median_bond_angstrom": 2.116}}, "largest_force_left_ev_angstrom": 0.055, "structure_from_learned_potential": {"lattice_angstrom": [[11.547, 0.0, 0.0], [0.0, 11.547, 0.0], [0.0, 0.0, 11.547]], "sites_fractional": [["O", 0.6546, 0.6176, 0.7803], ["Ca", 0.4009, 0.2092, 0.4245], ["Zr", 0.5268, 0.2501, 0.889], ["O", 0.1, 0.1225, 0.5442], ["Ca", 0.1205, 0.7077, 0.4321], ["O", 0.4804, 0.3195, 0.2781], ["O", 0.7501, 0.1289, 0.6268], ["Ca", 0.8004, 0.175, 0.0381], ["O", 0.5334, 0.0172, 0.0972], ["O", 0.9348, 0.2269, 0.1801], ["Zr", 0.9594, 0.8782, 0.8849], ["O", 0.7613, 0.6153, 0.0156], ["O", 0.4162, 0.1361, 0.8197], ["O", 0.9785, 0.6283, 0.5275], ["Zr", 0.6306, 0.402, 0.3477], ["Zr", 0.1509, 0.865, 0.1608], ["O", 0.3863, 0.384, 0.854], ["O", 0.8904, 0.4957, 0.1666], ["Zr", 0.8687, 0.4875, 0.5138], ["O", 0.7997, 0.8672, 0.7822], ["O", 0.8515, 0.3605, 0.9836], ["Ca", 0.2814, 0.0296, 0.915], ["O", 0.5169, 0.7897, 0.2039], ["Zr", 0.7546, 0.0401, 0.7754], ["O", 0.8294, 0.8406, 0.0099], ["O", 0.7305, 0.0865, 0.2072], ["O", 0.7906, 0.3386, 0.5882], ["O", 0.0968, 0.9905, 0.8669], ["O", 0.0919, 0.7228, 0.2369], ["O", 0.9542, 0.0478, 0.6955], ["Zr", 0.0051, 0.6465, 0.7124], ["Zr", 0.6296, 0.2621, 0.5824], ["Zr", 0.123, 0.9822, 0.6733], ["O", 0.8741, 0.5254, 0.6861], ["O", 0.0553, 0.821, 0.7237], ["O", 0.3584, 0.5672, 0.1109], ["O", 0.2135, 0.187, 0.3485], ["Zr", 0.9295, 0.1935, 0.5879], ["O", 0.5873, 0.779, 0.9772], ["Ca", 0.3726, 0.5238, 0.4954], ["Zr", 0.5116, 0.5131, 0.8055], ["O", 0.2596, 0.0251, 0.1175], ["O", 0.7561, 0.8057, 0.2975], ["O", 0.0614, 0.8285, 0.0239], ["O", 0.0875, 0.2486, 0.9926], ["Zr", 0.7404, 0.4611, 0.0806], ["Ca", 0.907, 0.9243, 0.377], ["O", 0.8862, 0.057, 0.9109], ["Zr", 0.3878, 0.8315, 0.4611], ["Zr", 0.8188, 0.2147, 0.308], ["Ca", 0.3137, 0.2705, 0.7008], ["O", 0.6483, 0.2207, 0.3954], ["Zr", 0.7321, 0.7351, 0.8925], ["Zr", 0.0026, 0.3834, 0.0922], ["O", 0.4574, 0.0634, 0.3051], ["Ca", 0.2395, 0.5102, 0.9127], ["O", 0.0909, 0.5211, 0.0342], ["O", 0.2985, 0.9273, 0.7448], ["Zr", 0.4417, 0.7064, 0.0475], ["Zr", 0.1736, 0.0252, 0.4131], ["O", 0.2876, 0.3432, 0.5204], ["O", 0.8901, 0.1139, 0.4261], ["O", 0.4885, 0.231, 0.0555], ["O", 0.2854, 0.7238, 0.5318], ["Zr", 0.6377, 0.6856, 0.3126], ["Ca", 0.6865, 0.8966, 0.1268], ["O", 0.6863, 0.1799, 0.8762], ["O", 0.077, 0.902, 0.4964], ["Ca", 0.1294, 0.1645, 0.1728], ["O", 0.504, 0.6962, 0.4239], ["O", 0.5886, 0.3517, 0.7367], ["Zr", 0.1535, 0.3537, 0.4096], ["Ca", 0.9474, 0.669, 0.0725], ["Zr", 0.0307, 0.162, 0.8527], ["Ca", 0.465, 0.4126, 0.1123], ["Ca", 0.3078, 0.7221, 0.7279], ["Ca", 0.1903, 0.5546, 0.2028], ["O", 0.7144, 0.5806, 0.4434], ["O", 0.9252, 0.6924, 0.8635], ["O", 0.0027, 0.3551, 0.4981], ["O", 0.947, 0.2709, 0.7483], ["Ca", 0.7914, 0.387, 0.7914], ["O", 0.4812, 0.1614, 0.5984], ["O", 0.6163, 0.5344, 0.2162], ["Zr", 0.4489, 0.0069, 0.6823], ["O", 0.8072, 0.3836, 0.3655], ["O", 0.1236, 0.367, 0.2266], ["O", 0.1585, 0.5875, 0.7533], ["O", 0.5932, 0.9833, 0.768], ["Ca", 0.6062, 0.6838, 0.6006], ["O", 0.2021, 0.521, 0.3922], ["O", 0.4012, 0.6339, 0.8882], ["O", 0.3175, 0.82, 0.0702], ["O", 0.0675, 0.9849, 0.2643], ["Zr", 0.4059, 0.9474, 0.1843], ["O", 0.3154, 0.9952, 0.5197], ["O", 0.6893, 0.3086, 0.1788], ["Zr", 0.5655, 0.1645, 0.2041], ["O", 0.2825, 0.8799, 0.3166], ["O", 0.1776, 0.1495, 0.758], ["O", 0.5982, 0.4318, 0.9603], ["O", 0.4481, 0.582, 0.662], ["O", 0.4954, 0.8566, 0.5953], ["O", 0.5452, 0.3993, 0.4976]]}, "structure_after_r2scan": {"lattice_angstrom": [[11.452, 0.083, -0.18], [0.083, 11.422, -0.281], [-0.18, -0.281, 11.774]], "sites_fractional": [["O", 0.6538, 0.6159, 0.7792], ["Ca", 0.404, 0.2214, 0.4199], ["Zr", 0.5295, 0.2562, 0.8831], ["O", 0.1014, 0.1252, 0.5553], ["Ca", 0.1096, 0.7043, 0.4311], ["O", 0.4772, 0.3252, 0.2736], ["O", 0.75, 0.1287, 0.6243], ["Ca", 0.7968, 0.1696, 0.0377], ["O", 0.5267, 0.0104, 0.098], ["O", 0.9333, 0.2252, 0.1813], ["Zr", 0.9643, 0.879, 0.887], ["O", 0.7745, 0.6018, 0.9971], ["O", 0.4172, 0.1401, 0.8104], ["O", 0.9789, 0.6235, 0.5306], ["Zr", 0.6292, 0.4059, 0.3496], ["Zr", 0.1533, 0.8626, 0.1653], ["O", 0.3865, 0.3858, 0.8422], ["O", 0.8934, 0.5009, 0.1681], ["Zr", 0.8663, 0.4868, 0.5152], ["O", 0.8024, 0.8634, 0.7839], ["O", 0.8508, 0.3527, 0.9884], ["Ca", 0.2881, 0.0424, 0.9169], ["O", 0.5182, 0.7889, 0.2087], ["Zr", 0.7573, 0.0391, 0.7693], ["O", 0.829, 0.8438, 0.0109], ["O", 0.7301, 0.0849, 0.2036], ["O", 0.7916, 0.339, 0.5859], ["O", 0.1019, 0.9902, 0.8674], ["O", 0.0951, 0.7201, 0.2345], ["O", 0.9538, 0.05, 0.6962], ["Zr", 0.0063, 0.6462, 0.7123], ["Zr", 0.6297, 0.2631, 0.5802], ["Zr", 0.1256, 0.9818, 0.6769], ["O", 0.8701, 0.5315, 0.6848], ["O", 0.0605, 0.819, 0.7228], ["O", 0.3572, 0.5602, 0.0988], ["O", 0.2082, 0.1864, 0.3569], ["Zr", 0.9284, 0.1958, 0.5911], ["O", 0.5919, 0.7678, 0.9854], ["Ca", 0.3696, 0.5268, 0.498], ["Zr", 0.5096, 0.5168, 0.8027], ["O", 0.2587, 0.0215, 0.119], ["O", 0.7547, 0.8049, 0.3025], ["O", 0.0618, 0.8314, 0.0267], ["O", 0.0907, 0.2406, 0.0], ["Zr", 0.7428, 0.4632, 0.0824], ["Ca", 0.9048, 0.9262, 0.3731], ["O", 0.889, 0.057, 0.9082], ["Zr", 0.3802, 0.8252, 0.4633], ["Zr", 0.8195, 0.2145, 0.3057], ["Ca", 0.3038, 0.2692, 0.6933], ["O", 0.6502, 0.2252, 0.39], ["Zr", 0.7365, 0.7346, 0.8938], ["Zr", 0.0042, 0.3793, 0.0957], ["O", 0.4597, 0.0744, 0.3013], ["Ca", 0.2405, 0.5107, 0.9152], ["O", 0.0934, 0.5121, 0.0372], ["O", 0.3023, 0.9292, 0.745], ["Zr", 0.4438, 0.7003, 0.0496], ["Zr", 0.169, 0.0274, 0.421], ["O", 0.2843, 0.3497, 0.5214], ["O", 0.892, 0.1182, 0.4248], ["O", 0.4913, 0.2273, 0.0447], ["O", 0.2774, 0.7239, 0.5345], ["Zr", 0.6331, 0.6884, 0.3168], ["Ca", 0.6864, 0.8908, 0.131], ["O", 0.6878, 0.1783, 0.8719], ["O", 0.0714, 0.903, 0.4937], ["Ca", 0.1277, 0.1588, 0.1784], ["O", 0.4931, 0.686, 0.4201], ["O", 0.5937, 0.354, 0.7345], ["Zr", 0.1487, 0.3584, 0.4105], ["Ca", 0.9545, 0.6667, 0.0676], ["Zr", 0.0287, 0.1632, 0.855], ["Ca", 0.4727, 0.4108, 0.1111], ["Ca", 0.2994, 0.7228, 0.7308], ["Ca", 0.1988, 0.5497, 0.2041], ["O", 0.709, 0.5809, 0.4453], ["O", 0.9328, 0.6938, 0.8641], ["O", 0.0018, 0.3549, 0.5001], ["O", 0.9506, 0.2775, 0.7516], ["Ca", 0.7952, 0.4003, 0.7951], ["O", 0.4817, 0.1624, 0.5919], ["O", 0.619, 0.5382, 0.2146], ["Zr", 0.4476, 0.0094, 0.6766], ["O", 0.8071, 0.3871, 0.363], ["O", 0.1245, 0.3643, 0.2297], ["O", 0.1589, 0.5819, 0.7554], ["O", 0.5964, 0.9814, 0.7593], ["Ca", 0.6045, 0.6804, 0.6025], ["O", 0.2001, 0.5239, 0.3907], ["O", 0.3972, 0.6375, 0.8878], ["O", 0.3157, 0.8101, 0.0807], ["O", 0.0667, 0.9849, 0.2679], ["Zr", 0.4052, 0.9469, 0.1903], ["O", 0.31, 0.993, 0.5285], ["O", 0.6862, 0.3103, 0.1767], ["Zr", 0.5634, 0.1654, 0.1976], ["O", 0.2857, 0.8855, 0.3196], ["O", 0.1769, 0.15, 0.7663], ["O", 0.5954, 0.4335, 0.9604], ["O", 0.445, 0.5871, 0.6644], ["O", 0.5, 0.8568, 0.5865], ["O", 0.543, 0.4, 0.4955]]}, "run_times": ["r²SCAN and HSE06 on the channel's crystal in our DFT code (8 atoms): 85 s on 16 vCPUs (Intel Xeon).", "melt, quench and vibrations of the glass with PET-MAD, 6 runs (104 atoms): 931 to 984 s each on 4 vCPUs (Intel Xeon).", "r²SCAN relaxation of the glass in our DFT code, 6 runs (104 atoms): 106 to 472 s each on 16 vCPUs (AMD EPYC, Intel Xeon).", "levels of the glass in our DFT code, once with HSE06 and twice with dielectric-dependent PBE0, 6 runs (104 atoms): 231 to 384 s each on 16 vCPUs (AMD EPYC).", "melt and quench of the insulator on the channel with PET-MAD, 10 runs (230 atoms): 669 to 1,223 s each on 16 vCPUs (AMD EPYC, Intel Xeon).", "r²SCAN relaxation of the stack in our DFT code, 10 runs (230 atoms): 146 to 464 s each on 16 vCPUs (AMD EPYC, Intel Xeon)."]}